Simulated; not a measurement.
{"formula": "Ce5AmP6", "space_group": "C2/m", "property": "altermagnetism and spin splitting", "method": {"name": "r²SCAN+rVV10", "program": "dft", "known_error": "Its classing of a given order agreed with a second analysis for all 137 antiferromagnets in our tests, so it is as sure as the calculated order and structure."}, "notes": ["The values leave out spin–orbit coupling.", "The remaining notes are on the crystal's structure and ground state.", "Nearly all the compounds of Am from which the hull is built are copies of like elements' compounds, so a missing competing phase is likelier than usual.", "r²SCAN leaves the 4f electron of trivalent Ce at the Fermi level, which can make an insulator a metal. A partly filled 4f shell has several states in r²SCAN, and a calculation can end in one that is up to 0.1 eV per atom above the lowest.", "A partly filled 5f shell has several states in r²SCAN, and a calculation can end in one that is up to 0.1 eV per atom above the lowest, with another gap and another ranking of the magnetic orders. In our tests, r²SCAN's volumes for metals with moments on americium ran from 4 to 15% too large. In our tests against measurement, r²SCAN bound trivalent americium too weakly, by about 0.8 eV for each Am atom, and tetravalent by 0.4. So it can make americium divalent where it really isn't.", "The moments on americium are the spins alone, without the orbital moment. In trivalent americium, the usual kind, the orbital moment cancels the spin, so americium may really have no moment.", "DFT can miss strong correlation in the 5f bands of americium, so the real states at the Fermi level may be quite different.", "r²SCAN+rVV10 can give a metal moments that are too large, or that the real one lacks, and can choose the wrong order."], "caution": "The crystal's structure or ground state is in some doubt; see the notes after the results.", "structure": {"cell": {"a": 7.18, "b": 12.437, "c": 7.19, "beta": 109.44}, "sites": [["Ce", "2a", 0, 0, 0], ["Ce", "4g", 0, 0.3334, 0], ["Ce", "4h", 0, 0.1668, 0.5], ["Am", "2d", 0, 0.5, 0.5], ["P", "4i", 0.2493, 0, 0.7505], ["P", "8j", 0.2495, 0.1671, 0.2498]], "relaxed_in": "r²SCAN+rVV10", "starting_structure": "a guess, made by putting other elements into another crystal's structure, with its cell estimated from like compounds, by learned potentials and a fit to DFT's volumes"}, "values": {"is_altermagnet": false, "largest_spin_moment_within_a_sphere_μB": 6.17}, "ground_state": {"method": "r²SCAN+rVV10", "program": "dft", "energy_above_hull_meV_per_atom": 0, "magnetic_order": "antiferromagnetic", "kind_of_order_is_decided_in_this_method": false}, "notes_on_the_results": {"notes": ["In the calculated order, Am spins are opposed in 1/4 of the Am–Am pairs at 7.18 Å and in all at 8.30 Å. In the calculated order, Ce spins are opposed in half of the Ce2–Ce3 pairs at 4.15 Å and in half of the Ce1–Ce3 pairs at 4.15 Å. An element's sites are numbered as they come in the structure. The real crystal's pattern can be another.", "It isn't an altermagnet, since a translation takes one spin's atoms to the other's, which makes the two spins' bands the same at every k-point. None of the orders that were searched is one.", "The remaining notes are on the crystal's structure and ground state.", "The magnetic order is undecided, since the lowest states are too close to rank with confidence."]}}